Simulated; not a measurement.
{"property": "capture of carriers at a defect's level", "host": "monoclinic HfO₂", "formula": "HfO2", "space_group": "P2_1/c", "defect": "La on a site of Hf next to Ta on a site of Hf", "symbol": "La_Hf–Ta_Hf", "level": "(+2/+1)", "series": ["Capture at the levels of La_Hf–Ta_Hf in monoclinic HfO₂", "Capture at the (+2/+1) level of La_Hf in monoclinic HfO₂, alone and with a neighbouring defect", "Capture at the (+2/+1) level of Ta_Hf in monoclinic HfO₂, alone and with a neighbouring defect"], "method": "Every value is calculated by DFT, and not measured, in our plane-wave PAW DFT code. Each is under its method's name: the screened hybrid HSE06; DD-r²SCAN, which is r²SCAN with a share of 1/ε∞ = 0.22 of unscreened exact exchange; the middle-range hybrid HISS; or plain r²SCAN, whose gap is too narrow. The cell has 144 sites, on r²SCAN's lattice, with one mean-value k-point and smooth cutoffs centred on 510 eV (HSE06 and HISS) and 540 eV (DD-r²SCAN and r²SCAN). Each charge's start came from a search of many sites, shapes and spins in r²SCAN and HSE06, on an earlier build. HSE06 relaxed those starts. To find two states that a downhill path joins, one charge's structure is then given the other charge and relaxed. Each method relaxed both states at those spins, and followed each along the line through the minima, with closed shells kept unpolarised. Lower electronic states were searched for at both minima's structures, and not at the other points. The points take a looser SCF tolerance than the default, which moved a test's energy by under 0.2 meV. Where the carrier leaves its orbital on the defect, the difference of the two curves is extended as a straight line. Levels have Kumagai and Oba's correction (Phys. Rev. B 89, 195205), and count from that method's own band edges. The ions beyond the cell are added, as a second vibration that a point charge displaces, to the relaxation energies, Huang–Rhys factors, light, barriers and cross-sections. Cross-sections follow Alkauskas, Yan and Van de Walle (Phys. Rev. B 90, 075202), on each method's anharmonic curves. All take HSE06's electron–phonon coupling with the bands within 26 meV of the edge, uncorrected for the cell's charge, and a point charge's Sommerfeld factor at HSE06's harmonic mean mass. That analysis is by our own code. There is no spin–orbit coupling, dispersion term, vibrational entropy or narrowing of the gap by vibrations.", "lab_check": {"result": "This kind missed most of the marks that were set before it was compared with measurements. Only its levels passed. The figures are HSE06's, mostly for Si, Ge and GaN, and no gate oxide or silicon nitride was checked.", "levels": "Passed in HSE06 and DD-r²SCAN, and missed in the other two. 55 of 57 were found, and missed by 0.13 eV on average (10% of the gap), and by up to 0.67. DD-r²SCAN's missed by 0.13, HISS's by 0.18 and r²SCAN's by 0.28. Differences within a host missed by 0.14 eV, which is 90% of their mean size, though those over 0.2 eV had the right sign in 93% of pairs. The only three in oxides (Ga₂O₃ and ZnO) were all about 0.4 eV too shallow (34 to 71% of their depth). HSE06's gaps of GaN and AlN are 8% too narrow, and the other hybrids' 5 to 16% too wide. Oxides' gaps may be further off.", "relaxation_energies": "Missed. 20 were too large by 0.17 eV on average (53% of the measured mean), as an offset and not a factor, and the other hybrids' were larger still. In GaN about 0.07 eV of that comes from how the measured ones are defined. Changes within a host were good to 28%, and those over 0.1 eV had the right sign in 96% of pairs. Ten phonon energies were 37% too low, largely as they leave out the ions beyond the cell.", "light": "Missed. All 16 energies were too low, by 0.45 eV on average (17%; DD-r²SCAN's missed by 12% and HISS's by 11%) and by up to 1.3 in ZnO, though changes over 0.2 eV within a host all had the right sign. Ten widths in GaN were within 11% on average, but their order was unreliable.", "cross_sections": "Missed badly. 30 of 44 got a value. The 16 that release under three times their relaxation energy were off by a median factor of 10, and by up to 10⁵. The other 14 were off by a median factor of about 6,000, and by up to 10¹⁰ or more, nearly all too low, as were all 7 at attractive centres.", "barriers": "Missed. The cross-sections' own had a value for only 11, which missed by 0.02 eV on average, or as much as their size. Of the 16 classical barriers on the curves, 8 were under 0.1 eV, and the rest were 0.12 to 2.3 eV. So a high barrier or a small cross-section here doesn't show that the real capture is slow."}, "known_error": "A random sample, of 69 levels of 25 defects, was repeated in HSE06 in a cell about twice as large, at one k-point. In gaps over 2 eV the levels moved by 0.3% of the gap on average, the relaxation energies by 1.5% of their mean and the barriers by 5% of theirs. In narrower gaps those were 1.3%, 7% and 27%, the last mostly in a few cases. Cross-sections typically moved under twofold, but at worst by over 10⁵ (in Ge). By the later, fuller set of those repeats, about one in nine distances between the minima, and one in seven Huang–Rhys factors, moved by 10% or more. Searching 26 crossings in all coordinates changed their barriers by about 20% of their mean, and lowered 5 by over 0.1 eV. In a small cell, VASP's HSE06 repeated 172 sums of the two relaxation energies to 0.3% of their mean in the wider gaps, and to 0.5% in the narrower. In one more it ended in another electronic state, and was 55% higher. A barrier that rests on an extended curve is rough. Searching 61 defects again, with three times the random moves, found a lower state at 7 of their 183 stable charges (4%).", "definitions": "Q is the mass-weighted distance along the straight line from the higher charge's minimum (x = 0) to the lower's (x = 1). A charge's relaxation energy is its energy at the other's structure above its own minimum. Its phonon energy is from the cell's curvature along Q about that minimum, and its Huang–Rhys factor counts the phonons in its relaxation. A barrier on the curves is the least classical energy at which the two states meet, with the carrier at its band's edge. Tunnelling or a crossing off the line can make a real activation energy far lower, and a repulsive centre's field adds to it. Marcus's is (released − λ)²/4λ, for the mean relaxation energy λ, where the two are within twofold. A capture is inverted if it releases more than the final charge's relaxation energy. Light's energies are vertical ones, between the level and that band's edge. They're given where they lie in the gap and both charges keep the carrier on the defect, and don't show that it glows. A width is at half height, for a Gaussian. It takes one vibration along the line for all those in the cell, and so is narrower than they would give wherever soft and stiff ones both take part. A cross-section is for direct capture by many phonons alone, into one final structure, and is the coefficient over √(3kT/m), with the density-of-states mass. It leaves out capture through excited or hydrogen-like states, other vibrations, Auger capture and light, so a real one can be far larger. The carrier is taken to be in its band, though many oxides trap holes by themselves. A host's atom between the sites, with an empty site beside it, has sometimes just swung aside by about 1 Å, with its bonds whole. A small v is a vacancy.", "notes_with_values_in_HSE06_unless_they_name_another_method": ["In this host HSE06 traps a hole with no defect, about 0.11 eV from its band's edge. So a defect binds one only by as much as its level is deeper than that.", "Some of these results are doubtful; see the notes after them."], "band_gap_eV": {"HSE06": 5.72, "DD-r²SCAN": 6.58, "HISS": 6.58, "r²SCAN": 4.59}, "level_above_valence_band_eV": {"HSE06": 0.24, "DD-r²SCAN": 0.73, "HISS": 0.75}, "distance_between_the_minima_u½Å": {"HSE06": 3.29, "DD-r²SCAN": 3.49, "HISS": 3.63}, "longest_move_of_an_atom_Å": {"HSE06": 0.14, "DD-r²SCAN": 0.15, "HISS": 0.16}, "part_of_each_relaxation_energy_from_ions_beyond_the_cell_eV": 0.28, "states": [{"charge": 2, "net_spin_μB": 2, "structure_in_HSE06": "One Ta lies on a 7-fold site of Hf, with 7 O at 1.89 to 2.22 Å. One La lies on a 7-fold site of Hf, with 7 O at 2.29 to 2.43 Å. Those two atoms are 3.98 Å apart.", "relaxation_is_a_rough_one_from_an_extended_curve_in": "HSE06, DD-r²SCAN and HISS", "relaxation_energy_eV": {"HSE06": 1.04, "DD-r²SCAN": 1.11, "HISS": 1.34}, "phonon_energy_meV": {"HSE06": 25, "DD-r²SCAN": 26, "HISS": 26}, "Huang_Rhys_factor": {"HSE06": 34.0, "DD-r²SCAN": 35.0, "HISS": 43.0}}, {"charge": 1, "net_spin_μB": 1, "structure_in_HSE06": "One Ta lies on a 7-fold site of Hf, with 7 O at 1.89 to 2.22 Å. One La lies on a 7-fold site of Hf, with 7 O at 2.29 to 2.42 Å. Those two atoms are 3.97 Å apart.", "relaxation_energy_eV": {"HSE06": 1.28, "DD-r²SCAN": 1.38, "HISS": 1.48}, "phonon_energy_meV": {"HSE06": 29, "DD-r²SCAN": 28, "HISS": 28}, "Huang_Rhys_factor": {"HSE06": 38.0, "DD-r²SCAN": 42.0, "HISS": 45.0}}], "electron_capture": {"reaction": "La_Hf–Ta_Hf(+2) + e⁻ → La_Hf–Ta_Hf(+1)", "centre": "attractive", "energy_released_eV": {"HSE06": 5.48, "DD-r²SCAN": 5.85, "HISS": 5.82}, "barrier_rests_on_an_extended_curve_in": "HSE06, DD-r²SCAN and HISS", "barrier_on_the_curves_eV": {"HSE06": "over 2.5", "DD-r²SCAN": "over 2.5", "HISS": "over 2.5"}, "Marcus's_barrier_eV": {"HSE06": "over 2.5", "DD-r²SCAN": "over 2.5", "HISS": "over 2.5"}, "emitted_light_eV": {"HSE06": 4.2, "DD-r²SCAN": 4.47, "HISS": 4.35}, "its_width_at_0_K_eV": {"HSE06": 0.54, "DD-r²SCAN": 0.55, "HISS": 0.55}, "doubts_on_the_cross_section": "In HSE06 the capture releases over three times its relaxation energy, where one vibration gives far too little, and other routes usually take over. An attractive centre often captures much faster through its hydrogen-like states.", "direct_multiphonon_cross_section_at_300_K_cm²": {"HSE06": "under 1e-24", "DD-r²SCAN": "under 1e-24", "HISS": "under 1e-24"}, "in_HSE06": {"coupling_eV_per_u½Å": 0.014, "coupling_taken_at": "La_Hf–Ta_Hf(+2)", "Sommerfeld_factor_at_300_K": 21.0}}, "hole_capture": {"reaction": "La_Hf–Ta_Hf(+1) + h⁺ → La_Hf–Ta_Hf(+2)", "centre": "repulsive", "energy_released_eV": {"HSE06": 0.24, "DD-r²SCAN": 0.73, "HISS": 0.75}, "barrier_rests_on_an_extended_curve_in": "HSE06, DD-r²SCAN and HISS", "barrier_on_the_curves_eV": {"DD-r²SCAN": 0.04, "HISS": 0.07}, "Marcus's_barrier_eV": {"HSE06": 0.18, "DD-r²SCAN": 0.05, "HISS": 0.08}, "absorbed_light_that_frees_the_carrier_eV": {"HSE06": 1.52, "DD-r²SCAN": 2.11, "HISS": 2.23}, "direct_multiphonon_cross_section_at_300_K_cm²": {"HSE06": 3.5e-19, "DD-r²SCAN": 5.7e-17, "HISS": 1.5e-17}, "its_range_among_the_hybrids_in_decades": 2.2, "in_HSE06": {"coupling_eV_per_u½Å": 0.06, "coupling_taken_at": "La_Hf–Ta_Hf(+2)", "Sommerfeld_factor_at_300_K": 0.0014, "coefficient_at_300_K_cm³_per_s": 2.3e-12, "cross_section_cm²": {"150 K": 1.8e-21, "450 K": 3.8e-18}, "its_activation_energy_near_300_K_eV": 0.17}}, "agreement_between_methods": {"the_level_lies": {"in the gap's lower half": "HSE06, DD-r²SCAN and HISS"}, "the_lower_barrier_on_the_curves_is": {"the hole's": "HSE06, DD-r²SCAN and HISS"}, "the_electron's_capture_is": {"inverted": "HSE06, DD-r²SCAN and HISS"}, "the_hole's_capture_is": {"not inverted": "HSE06, DD-r²SCAN and HISS"}, "range_of_λ_among_the_hybrids_as_percent_of_its_mean": 20}, "atoms_in_HSE06": {"orbital_that_takes_the_carrier": "By Löwdin's projections at x = 0.5 and one k-point, which can make like atoms differ, it has 56% on O15 (mostly p), 6% on O10 (mostly p) and 5% on O17 (mostly p), and 14% on the half of the atoms that is furthest from the defect.", "bonds_and_near_distances_that_change_most_Å_from_+2_to_+1": ["Hf1–O15 2.298 → 2.162", "Hf2–O16 2.142 → 2.277", "Hf2–O15 2.194 → 2.063", "O15–Hf3 2.136 → 2.014", "O13–La1 3.403 → 3.484", "O19–Hf3 2.155 → 2.236"], "columns": "atom | place at x = 0, in Å from the defect's middle | move to x = 1, in Å | moments at x = 0 and 1, in μB | Bader charges likewise", "nearest_atoms": ["Ta1 | 1.40 1.40 -0.18 | -0.01 0.00 -0.01 | 0.00 0.00 | 3.10 3.09", "La1 | -1.40 -1.40 0.18 | -0.01 0.03 0.02 | 0.04 0.04 | 2.22 2.21", "O1 | -0.20 0.43 -0.48 | -0.01 0.00 -0.01 | 0.00 0.00 | -1.28 -1.28", "O2 | 0.25 2.83 0.50 | 0.01 0.00 -0.02 | 0.00 0.00 | -1.31 -1.31", "O3 | 2.01 -0.01 1.18 | 0.00 -0.01 -0.01 | 0.00 0.00 | -1.37 -1.37", "O4 | 2.92 2.44 -1.11 | 0.00 0.00 -0.01 | 0.00 0.00 | -1.37 -1.38", "O5 | 0.71 2.01 -2.05 | -0.01 -0.02 -0.02 | 0.00 0.00 | -1.33 -1.33", "O6 | 2.49 2.40 1.43 | 0.01 -0.01 -0.01 | 0.00 0.00 | -1.38 -1.39", "O7 | 2.42 -0.17 -1.37 | 0.00 0.00 0.00 | 0.00 0.00 | -1.39 -1.40", "O8 | 0.69 -2.34 0.64 | -0.01 -0.01 0.00 | 0.43 0.44 | -1.08 -1.08", "O9 | -0.72 -0.60 2.29 | 0.00 0.00 0.03 | 0.01 0.01 | -1.34 -1.34", "O10 | -2.43 -2.89 -1.35 | 0.12 0.01 0.05 | 0.07 0.00 | -1.36 -1.39", "O11 | -2.71 -2.94 1.49 | 0.00 0.01 0.00 | 0.00 0.00 | -1.39 -1.39", "O12 | -2.62 -0.14 -1.48 | -0.03 -0.02 0.01 | 0.01 0.01 | -1.39 -1.39", "O13 | 0.53 -3.13 -2.03 | 0.04 -0.03 -0.02 | 0.01 0.00 | -1.37 -1.37", "Hf1 | -3.81 -3.93 -0.12 | 0.00 0.04 -0.07 | 0.00 0.00 | 2.77 2.77", "Hf2 | -3.25 -1.59 -2.87 | -0.08 -0.11 0.06 | 0.00 0.00 | 2.77 2.77", "O14 | -4.93 -2.37 0.51 | 0.01 0.02 0.02 | 0.02 0.00 | -1.34 -1.36", "O15 | -4.66 -3.08 -2.07 | 0.08 -0.09 -0.01 | 0.74 0.00 | -0.86 -1.35", "O16 | -2.21 -0.13 -4.04 | 0.00 0.00 0.01 | 0.00 0.00 | -1.40 -1.40", "O17 | -5.00 -5.72 -3.11 | -0.02 -0.07 0.00 | 0.03 0.00 | -1.35 -1.36", "O18 | -5.03 -0.62 -3.06 | 0.00 0.03 -0.02 | 0.04 0.00 | -1.34 -1.36", "O19 | -7.36 -5.35 -4.00 | 0.02 0.02 0.00 | 0.00 0.00 | -1.40 -1.41", "Hf3 | -6.34 -4.36 -2.38 | 0.11 0.07 0.02 | 0.01 0.00 | 2.76 2.77"]}, "curves_in_HSE06": {"columns": "x | Q in u½Å | the cell's energy in eV above its own minimum, of La_Hf–Ta_Hf(+2) | of La_Hf–Ta_Hf(+1). Brackets mark a point that the curve leaves out, as one charge's electrons are changing their state there or before it, and a dash one that wasn't obtained.", "points": ["-1.72 | -5.66 | 2.603 | –", "-1.27 | -4.18 | 1.403 | –", "-0.84 | -2.77 | 0.606 | –", "-0.43 | -1.42 | 0.156 | (1.691)", "0.00 | 0.00 | 0.000 | 0.992", "0.25 | 0.82 | 0.049 | 0.566", "0.50 | 1.65 | 0.181 | 0.255", "0.75 | 2.47 | (0.344) | 0.065", "1.00 | 3.29 | (0.417) | 0.000", "1.37 | 4.51 | (0.566) | 0.147", "1.74 | 5.74 | (1.006) | 0.610", "2.11 | 6.96 | (1.780) | 1.411", "2.50 | 8.22 | (2.952) | 2.612"]}, "host_crystal": {"primitive_cell_Å": ["5.1136 0.0000 -0.0068", "0.0000 5.1816 0.0000", "-0.8647 0.0000 5.2237"], "supercell_matrix": [[-1, 2, -1], [1, 2, 1], [2, -1, -1]], "nearest_image_Å": 12.4, "means_over_directions_in_r²SCAN": {"optical_permittivity": 4.55, "static_permittivity": 17.6, "mean_longitudinal_optical_phonon_meV": 83}, "masses_of_one_band_and_valley_in_HSE06": {"electron": {"density_of_states": 1.6, "harmonic_mean": 1.3}, "hole": {"density_of_states": 3.1, "harmonic_mean": 2.7}}}, "notes_on_the_results": {"notes_with_values_in_HSE06_unless_they_name_another_method": ["The search for starts, in HSE06 or r²SCAN, met a state well under its own lowest La_Hf–Ta_Hf(+2), at this charge or another, in which the host had rearranged further or another defect had formed. That state wasn't taken as a start.", "In r²SCAN a carrier spread over the cell on relaxing, so there are no values.", "With no defect, this host traps two holes in HSE06 as an O–O bond, and this level is little deeper than that, if at all. "]}, "run_times": ["HSE06 relaxation and search for lower electronic states in our DFT code, 3 runs (144 atoms): 34 to 55 s each on one H100.", "HSE06 in our DFT code: both charges' relaxations, the points of both curves, and the searches for lower electronic states (144 atoms): 301 s on one H100.", "HSE06 relaxation of the perfect supercell, and band edges in the primitive cell, in our DFT code (144 atoms): 19 s on one H200.", "HSE06 electron–phonon couplings with the band edges in our DFT code (144 atoms): 150 s on one H100.", "DD-r²SCAN in our DFT code: both charges' relaxations, the points of both curves, and the searches for lower electronic states (144 atoms): 413 s on one H100.", "DD-r²SCAN relaxation of the perfect supercell, and band edges in the primitive cell, in our DFT code (144 atoms): 17 s on one H200.", "HISS in our DFT code: both charges' relaxations, the points of both curves, and the searches for lower electronic states (144 atoms): 389 s on one H100.", "HISS relaxation of the perfect supercell, and band edges in the primitive cell, in our DFT code (144 atoms): 49 s on one H200.", "r²SCAN in our DFT code: both charges' relaxations, the points of both curves, and the searches for lower electronic states (144 atoms): 1,335 s on 32 vCPUs (Intel Xeon 6975P-C).", "r²SCAN relaxation of the perfect supercell, and band edges in the primitive cell, in our DFT code (144 atoms): 20 s on 32 vCPUs (AMD EPYC)."]}